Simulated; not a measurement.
{"formula": "Sc13Os3Br16", "space_group": "Pnnm", "property": "Bader charges", "method": {"name": "r²SCAN+rVV10, with Bader's analysis of the density", "program": "our DFT code", "known_error": "In our tests on over 100 crystals, our DFT code's and VASP's mean charges of an element differed by 0.01 e in the median, and by about 0.3 e at most, in perchlorates, where our DFT code's match a calculation with all the electrons."}, "notes": ["Sites are numbered by element in the order of the structure's list, and are given only where an element's atoms differ by 0.05 e or more.", "A Bader charge is not an oxidation state: in a salt it's usually smaller, and in an alloy it also counts how the atoms share the space.", "Our own script averages the atoms' charges, and gives any maximum of the density on a bond between two like atoms of a non-metal or metalloid to those atoms.", "Electrons between the atoms, as in an electride, count as an atom's unless the density has a maximum there.", "The values leave out spin–orbit coupling.", "The remaining notes are on the crystal's structure and ground state.", "Without a U, r²SCAN+rVV10 can turn an insulating oxide or halide with moments into a metal.", "r²SCAN+rVV10 can give a metal moments that are too large, or that the real one lacks, and can choose the wrong order."], "caution": "The crystal's structure or ground state is in some doubt; see the notes after the results.", "values": {"mean_charges_e": {"Sc": 1.59, "Os": -2.85, "Br": -0.76}, "charges_of_unlike_sites_e": {"Sc1": 1.68, "Sc2": 1.62, "Sc3": 1.57, "Sc4": 1.6, "Sc5": 1.54, "Os1": -2.92, "Os2": -2.81, "Br1": -0.75, "Br2": -0.75, "Br3": -0.73, "Br4": -0.76, "Br5": -0.74, "Br6": -0.79}, "mean_basin_volumes_Å3": {"Sc": 11.8, "Os": 31.6, "Br": 37.9}}, "structure": {"cell": {"a": 10.551, "b": 18.755, "c": 8.947}, "sites": [["Sc", "2a", 0, 0, 0], ["Sc", "4g", 0.0536, 0.3813, 0], ["Sc", "4g", 0.2085, 0.5302, 0], ["Sc", "8h", 0.1071, 0.6046, 0.3209], ["Sc", "8h", 0.1811, 0.4389, 0.3185], ["Os", "2d", 0, 0.5, 0.5], ["Os", "4f", 0, 0.5, 0.1618], ["Br", "4g", 0.1305, 0.877, 0], ["Br", "4g", 0.1908, 0.6751, 0], ["Br", "4g", 0.2826, 0.2003, 0], ["Br", "4g", 0.3183, 0.3986, 0], ["Br", "8h", 0.0898, 0.3024, 0.2657], ["Br", "8h", 0.1397, 0.0532, 0.2322]], "relaxed_in": "r²SCAN+rVV10", "starting_structure": "a calculated one from the Materials Project"}, "ground_state": {"method": "r²SCAN+rVV10", "program": "our DFT code", "energy_above_hull_meV_per_atom": 34, "magnetic_order": "ferrimagnetic", "kind_of_order_is_decided_in_this_method": false}, "notes_on_the_results": {"notes": ["The basins leave out 3% of the cell, where the density is under 0.001 electrons per bohr³.", "The remaining notes are on the crystal's structure and ground state.", "The magnetic order is undecided, since the lowest states are too close to rank with confidence."]}, "run_times": {"this_property": ["Our DFT code, r²SCAN+rVV10 single point with Bader charges (64 atoms, 60 k-points, spin-polarised): 12 min on 16 vCPUs (Intel Xeon)."]}}